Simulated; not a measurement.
{"formula": "Pd4AuSn", "space_group": "C2/m", "property": "optical response and colour of a metal", "method": {"name": "r²SCAN", "program": "dft", "known_error": "In our tests on 21 metals, its reflectance near 633 nm missed the measured one by 4 percentage points in the median, but by 19 to 28 in copper, TiN and AuAl₂, and in an earlier test by 38 in VN."}, "notes": ["The spectrum is that of independent particles, without local fields or spin–orbit coupling. The free electrons' damping isn't calculated, but taken as 0.1 eV. The transitions between bands are smeared by 0.1 eV, and their lifetimes, which would smooth peaks and dips, are left out.", "A reflectance is a flat surface's at normal incidence, and the colour is that of its mirror reflection in daylight. They and ε are means over polarisations. The film is free-standing and has that mean ε, and the sunlight is AM1.5G. The sphere is far smaller than the wavelength, and a value for a range is a mean over photon energy.", "The lowest plasmon is taken as the first energy at which ε₁ rises through zero with an ε₂ under 2, or under 5 if that zero is sharp."], "structure": {"cell": {"a": 8.88, "b": 3.937, "c": 5.812, "beta": 108.26}, "sites": [["Pd", "4i", 0.3338, 0, 0.1699], ["Pd", "4i", 0.3358, 0, 0.6655], ["Au", "2a", 0, 0, 0], ["Sn", "2c", 0, 0, 0.5]], "relaxed_in": "r²SCAN", "starting_structure": "a calculated one from the Alexandria database"}, "values": {"unscreened_plasma_energy_of_free_electrons_eV": 5.84, "least_unscreened_plasma_energy_over_polarisations_eV": 5.1, "polarisation_of_plasmon_and_onset": "in the direction in which the crystal conducts best", "lowest_plasmon_eV": null, "interband_onset_eV": null, "reflectance_percent": {"450 nm": 52, "550 nm": 58, "633 nm": 62, "650 nm": 63}, "permittivity_at_633_nm": {"ε1": -8.4, "ε2": 15}, "interband_ε2": {"0.5 eV": 52, "0.75 eV": 44, "1 eV": 33, "1.25 eV": 26, "1.5 eV": 22, "2 eV": 15, "3 eV": 9.7, "5 eV": 5.9}, "plasmonic_quality_−ε1/ε2_at_633_nm": 0.55, "colour_CIELAB": {"L*": 81, "a*": 1, "b*": 6, "C*": 6}, "sunlight_absorbed_by_an_opaque_piece_percent": 34, "daylight_through_a_10_nm_film_percent": 30, "width_of_hyperbolic_range_eV": 0.0, "absorption_of_a_small_sphere_in_water_um2_per_um3": {"400 to 700 nm": 21, "700 to 1350 nm": 4.7}, "mean_interband_ε2_from_800_to_2500_nm": 34}, "ground_state": {"method": "r²SCAN", "program": "dft", "energy_above_hull_meV_per_atom": 42, "magnetic_order": "none"}, "notes_on_the_results": {"notes": ["The free electrons' plasma energy is 5.84 eV (6.3 at 5° from a, 6.0 along b and 5.1 nearly perpendicular to the ab plane). The plasmon is given for light polarised in the direction in which the crystal conducts best. That polarisation's ε₁ first rises through zero at 5.11 eV, but with an ε₂ of 5.5 that is too damped to count as a plasmon. That polarisation has no plasmon up to 24 eV.", "For light polarised in the direction in which the crystal conducts best, the ε₂ of the transitions between bands is already over 1 at 0.3 eV, the lowest energy that is looked at, so no onset is given.", "At 633 nm, by axis, ε is −11 + 16i along b, −9.5 + 16i nearly perpendicular to the bc plane and −4.9 + 14i at 3° from c. Depending on the polarisation, the reflectance runs from 56 to 66%, a contrast of 10 points.", "The absorption of a small sphere of it in water has no strong, clear peak between 0.5 and 5 eV, but rises to 66 μm² per μm³ by 5 eV. The sphere's plasmon needs ε₁ near −3.5 and a small ε₂.", "From 5.22 eV to 8 eV, the highest that is looked at, ε₁ is negative for one polarisation and positive for another, and that is the widest of several such stretches. But to count as hyperbolic it has to be larger in size than ε₂ in both, and no such range is 0.05 eV wide. Within that stretch it comes nearest at 7.08 eV, where ε is −0.90 + 4.1i at 3° from c and 0.51 + 4.4i nearly perpendicular to the bc plane."]}, "run_times": {"this_property": ["r²SCAN single point with independent-particle optics (6 atoms, 648 k-points, 324-point k-mesh for the optics, 104 bands, k·p interpolation between the k-points): 1.7 min on 4 vCPUs (AMD EPYC)."]}}